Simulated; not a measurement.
{"formula": "LuMoO4Br", "space_group": "P-1", "property": "band gap", "method": {"name": "HSE06, without phonons or spin–orbit coupling, but for the values that name the coupling", "program": "dft", "known_error": "In our tests on 25 oxides of early transition metals to which it gave 2 to 4 eV, HSE06 missed the measured gap, mostly an edge of absorption, by 0.4 eV on average, and was usually too wide."}, "notes": ["Coordinates of k are in the reciprocal axes of the conventional cell."], "values": {"band_gap_eV": 3.02, "gap_type": "indirect", "valence_top_at": "zone-boundary point k = (0, 0.5, −0.5)", "conduction_bottom_at": "zone-boundary point k = (0.5, 0, −0.5)", "least_direct_gap_eV": 3.29, "least_direct_gap_at": "zone-boundary point k = (0, 0, 0.5)", "band_gap_with_spin_orbit_eV": 2.99}, "structure": {"cell": {"a": 6.898, "b": 7.149, "c": 10.682, "alpha": 102.41, "beta": 108.07, "gamma": 95.56}, "sites": [["Lu", "2i", 0.1231, 0.3335, 0.2339], ["Lu", "2i", 0.1693, 0.0949, 0.7308], ["Mo", "2i", 0.2249, 0.8171, 0.1342], ["Mo", "2i", 0.2713, 0.582, 0.6269], ["O", "2i", 0.0893, 0.0093, 0.1859], ["O", "2i", 0.1546, 0.625, 0.1992], ["O", "2i", 0.1569, 0.7754, 0.7043], ["O", "2i", 0.1517, 0.7365, 0.9571], ["O", "2i", 0.1669, 0.5006, 0.4477], ["O", "2i", 0.2295, 0.3877, 0.6969], ["O", "2i", 0.4622, 0.3468, 0.331], ["O", "2i", 0.4932, 0.8952, 0.204], ["Br", "2i", 0.2345, 0.9881, 0.4776], ["Br", "2i", 0.3132, 0.2782, 0.0148]], "relaxed_in": "r²SCAN", "starting_structure": "a calculated one from the Materials Project"}, "ground_state": {"method": "r²SCAN", "program": "dft", "energy_above_hull_meV_per_atom": 0, "band_gap_eV": 2.28, "magnetic_order": "none"}, "notes_on_the_results": {"notes": ["The gap with spin–orbit coupling is HSE06's, less the 0.03 eV that the coupling takes from the gap in r²SCAN on this structure."]}, "run_times": {"this_property": ["HSE06 single point with band energies (28 atoms, 24 k-points, bands at 5 k-points): 47 s on 32 vCPUs (AMD EPYC).", "r²SCAN+SOC single point with band energies (28 atoms, 24 k-points, with a search for the band edges over many further k-points): 43 s on 16 vCPUs (AMD EPYC).", "Together these used 37 vCPU-minutes.", "Of these, the runs added for a study of the band edges with spin–orbit coupling (methods run: r²SCAN+SOC) used 11 vCPU-minutes.", "A calculation may also rest on runs that weren't added for it."]}}